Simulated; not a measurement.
{"formula": "Ba5Sr2Ca12", "space_group": "P-1", "property": "magnetic ground state among collinear orders", "method": {"name": "r²SCAN", "program": "dft", "known_error": "On metals with no moment on V to Ni or in an f shell in our tests, it told rightly whether a magnet has a net moment or is an antiferromagnet in 4 of 7, gave moments to 7 of 18 that have no magnetic order, and made weak magnets' moments several times too large. Its competing phases and elements may have used any of our builds. Put on one zero, their energies agreed within 0.13 meV per atom in nine of ten, but about one magnetic run in fifty ended in another state."}, "notes": ["The moments are spins alone, and a site's is that within a sphere whose radius is about 0.4 of its atom's shortest bond.", "A label such as Ba3 counts that element's sites, in the structure's order."], "caution": "Some of these results are doubtful; see the notes after them.", "values": {"magnetic_order": "antiferromagnetic", "kind_of_order_is_decided_in_this_method": true, "net_moment_μB_per_formula_unit": 0.0}, "structure": {"cell": {"a": 7.008, "b": 11.232, "c": 24.527, "alpha": 92.67, "beta": 90.83, "gamma": 91.4}, "sites": [["Ba", "2i", 0.2252, 0.0867, 0.3664], ["Ba", "2i", 0.2266, 0.756, 0.2513], ["Ba", "2i", 0.241, 0.4185, 0.1357], ["Ba", "2i", 0.2557, 0.7499, 0.9235], ["Ba", "2i", 0.2664, 0.7443, 0.5771], ["Sr", "2i", 0.1192, 0.1077, 0.8703], ["Sr", "2i", 0.3858, 0.3903, 0.6334], ["Ca", "2i", 0.0281, 0.8233, 0.7729], ["Ca", "2i", 0.0804, 0.4495, 0.3198], ["Ca", "2i", 0.1429, 0.7493, 0.4185], ["Ca", "2i", 0.1984, 0.4049, 0.9682], ["Ca", "2i", 0.2422, 0.4231, 0.474], ["Ca", "2i", 0.2516, 0.0728, 0.0272], ["Ca", "2i", 0.2642, 0.4197, 0.804], ["Ca", "2i", 0.2738, 0.0695, 0.6958], ["Ca", "2i", 0.2934, 0.0903, 0.532], ["Ca", "2i", 0.3572, 0.7491, 0.0834], ["Ca", "2i", 0.4183, 0.0427, 0.1774], ["Ca", "2i", 0.4685, 0.6881, 0.7299]], "relaxed_in": "r²SCAN", "starting_structure": "a calculated one from the Alexandria database"}, "ground_state": {"method": "r²SCAN", "program": "dft", "energy_above_hull_meV_per_atom": 56}, "notes_on_the_results": {"notes": ["By their coarse meshes of k-points, the list's energies can be several meV off.", "The runs in the list of orders had another structure, spin state or filling of the orbitals than the ground state, so their energies don't measure the coupling of its spins.", "The crystal's relaxation began in space group C2/m with 19 atoms in the primitive cell, and didn't keep that symmetry.", "Spins are parallel out to 3.95 Å, and opposed in all of the Ba3–Ca10 pairs at 4.05 Å and in none of the Ca10–Sr1 pairs at 4.09 Å. Only some starts reach its moments, and DFT often gives such a metal moments that the real one lacks, so this one's may not be real.", "This is the lowest state found from 19 collinear starts. The list's distances and energies, per magnetic atom, are from rougher runs with fewer k-points, on one structure from earlier in the search, far from the final one. The order that ends lowest has none at 7.01 Å and 1/4 at 12.57 Å opposed. With the two compared states relaxed and with the full k-points, this state lies 9.5 meV per magnetic atom below parallel spins. The atoms that count as magnetic here are 1/5 of the Ba, half of the Sr and 1/6 of the Ca.", "Parallel spins gain 46 meV per magnetic atom by a distortion that changes the crystal's symmetry, to which an opposed order led, and the comparison allows for that."]}}